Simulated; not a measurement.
{"formula": "KCr3Te3", "space_group": "P6_3/m", "property": "magnetic ground state among collinear orders", "method": {"name": "r²SCAN", "program": "dft", "known_error": "On insulators without a U in our tests, it told rightly whether a magnet has a net moment or is an antiferromagnet in 124 of 135, missed measured ordered moments by 0.4 μB on average, and gave an order to 9 of 22 that really have none. Its competing phases and elements may have used any of our builds. Put on one zero, their energies agreed within 0.13 meV per atom in nine of ten, but about one magnetic run in fifty ended in another state."}, "notes": ["The moments are spins alone, and a site's is that within a sphere whose radius is about 0.4 of its atom's shortest bond.", "The values with spin–orbit coupling rest on a further run, with no atom moved and the spins started along c. All the others leave it out.", "r²SCAN puts the magnetic metals Cr, Fe and Co too low in energy beside many of their compounds, so this crystal's energy above the hull may be too high."], "caution": "Some of these results are doubtful; see the notes after them.", "values": {"magnetic_order": "antiferromagnetic", "kind_of_order_is_decided_in_this_method": true, "net_moment_μB_per_formula_unit": 0.0, "site_moments_μB": {"Cr": [3.47, -3.47]}, "with_spin_orbit": {"sizes_of_spin_moments_μB": {"Cr": 3.47}}, "without_it_on_the_same_k_points": {"sizes_of_spin_moments_μB": {"Cr": 3.47}}, "list_of_orders": [{"order": "spins opposed in 2/3 of the Cr–Cr pairs at 2.92 Å, none at 4.13 Å and none at 6.79 Å", "energy_meV_per_magnetic_atom": -291}, {"order": "the ground state's order (spins opposed in 2/3 of the Cr–Cr pairs at 2.92 Å, all at 4.13 Å and all at 6.79 Å)", "energy_meV_per_magnetic_atom": -283}, {"order": "spins opposed in 4/9 of the Cr–Cr pairs at 2.92 Å, all at 4.13 Å and all at 6.79 Å", "energy_meV_per_magnetic_atom": -161}, {"order": "spins opposed in 1/3 of the Cr–Cr pairs at 2.92 Å, half at 4.13 Å and half at 6.79 Å", "energy_meV_per_magnetic_atom": -54}, {"order": "parallel spins", "energy_meV_per_magnetic_atom": 0}]}, "structure": {"cell": {"a": 9.682, "c": 4.739}, "sites": [["K", "2c", "1/3", "2/3", 0.25], ["Cr", "6h", 0.0385, 0.1983, 0.25], ["Te", "6h", 0.3563, 0.2883, 0.25]], "relaxed_in": "r²SCAN", "starting_structure": "a guess, made by putting other elements into another crystal's structure, and relaxing or resizing it with learned potentials"}, "ground_state": {"method": "r²SCAN", "program": "dft", "energy_above_hull_meV_per_atom": 19}, "notes_on_the_results": {"notes": ["By their coarse meshes of k-points, the list's energies can be several meV off.", "Spins are opposed in all of the Cr–Cr pairs at 2.95 Å and in none at 3.05 Å. The spins form alternating (001) layers, 2.4 Å apart.", "This is the lowest state found from 33 collinear starts. The list's distances and energies, per Cr, are from rougher runs with fewer k-points, on one structure close to the final one. With the two compared states relaxed and with the full k-points, this state lies 258 meV per Cr below parallel spins. The order that is lowest in the list ends 9.2 meV per Cr above this one. The list leaves out further states, from +1.9 up. In the list, the states at −291, −161 and 0 are metals.", "Parallel spins gain 220 meV per Cr over the state without moments, to which they first led, when they are relaxed from the opposed order's symmetrised structure and larger moments. That shifts atoms by up to 0.43 Å, and the gain includes any tilts or other moves that come with it. The comparison of the orders is with that state.", "Without a U, the gap in r²SCAN of a compound with moments on an open d shell can be several times too narrow."]}}